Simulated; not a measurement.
{"formula": "Ti3Ge", "space_group": "I-4", "property": "core-level shift in X-ray photoemission", "of": {"line": "Ti 2p", "reference": "titanium, in space group 194"}, "method": {"name": "r²SCAN without spin–orbit coupling, with a core electron lifted to the Fermi level on one atom in a supercell of 48 atoms, and the valence electrons relaxed (ΔSCF), with collinear spins in the supercells of both the crystal and the reference. Our own script subtracts the reference crystal's result", "program": "VASP 6.6.1", "known_error": "Our only tests on magnets were ten lines of Fe, Co, Ni, NiO, Co₃Sn₂S₂, CuBi₂O₄ and VN (to which r²SCAN gives moments), of which divalent Cu's lay 1.5 eV below the measured one, and the others from 0.7 below to 0.4 above, while in ionic oxides without moments most lines were about 1 eV too high. Those tests allowed no spin in the references, or in crystals without moments."}, "notes": ["The sites of Ti are numbered as the structure lists them, and a value without a site is the mean over its atoms.", "A positive shift is a higher binding energy than the reference's. The initial-state part is from the level's depth in the ground state, and the screening part is positive where the hole is screened less well than in the reference. Satellites, vibrations and surfaces are left out.", "The reference was calculated at its measured structure.", "The remaining notes are on the crystal's structure and ground state.", "A real form can lie above another if it is made at high pressure or temperature. DFT can also misrank two forms, as r²SCAN puts rutile above anatase, and hcp Co above bcc."], "caution": "The crystal's structure or ground state is in some doubt; see the notes after the results.", "structure": {"cell": {"a": 10.205, "c": 5.143}, "sites": [["Ti", "8g", 0.0281, 0.1449, 0.2312], ["Ti", "8g", 0.0833, 0.6073, 0.0357], ["Ti", "8g", 0.1843, 0.7172, 0.4933], ["Ge", "8g", 0.037, 0.2081, 0.7262]], "relaxed_in": "r²SCAN", "starting_structure": "a calculated one from the Materials Project"}, "values": {"binding_energy_from_the_fermi_level_eV": 453.64, "binding_energy_shift_eV": -0.16, "initial_state_part_eV": -0.21, "screening_part_eV": 0.04, "binding_energy_from_the_fermi_level_by_site_eV": {"Ti1": 453.82, "Ti2": 453.53, "Ti3": 453.56}, "binding_energy_shift_by_site_eV": {"Ti1": 0.02, "Ti2": -0.27, "Ti3": -0.24}, "initial_state_part_by_site_eV": {"Ti1": -0.08, "Ti2": -0.26, "Ti3": -0.27}, "screening_part_by_site_eV": {"Ti1": 0.1, "Ti2": 0.0, "Ti3": 0.04}, "counted_from": "the Fermi level", "reference_counted_from": "the Fermi level"}, "ground_state": {"method": "r²SCAN", "program": "our DFT code", "energy_above_hull_meV_per_atom": 16, "magnetic_order": "antiferromagnetic", "kind_of_order_is_decided_in_this_method": false}, "notes_on_the_results": {"notes": ["The spins were started in the crystal's antiferromagnetic order. The calculated moment on Ti, if it is real, would split the line into a multiplet. That is left out, since the level is averaged over both spins, so a spectrum's tallest peak may lie elsewhere. The hole changes its atom's valence moment from 0.2 to 1.8 μB at Ti1, from 0.4 to 2.0 μB at Ti2 and from 0.1 to 1.9 μB at Ti3. A real line then has satellites, and this is the energy of its best screened part. With the hole, the moments of other atoms changed markedly, which they may have no time to do in photoemission, so the energy may be too low.", "In the reference, the hole changes its atom's moment from 0.0 to 2.2 μB, which is part of the screening there.", "The level's depth is from the crystal's own cell, and the screening part from two runs of the supercell with the same settings, with the hole and without. There the hole's atom is a species of its own, and the others may have softer PAW files. In the reference, the hole's atom was started with 2 μB, which lasts only with the hole, and the energy with the hole was minimised directly, since mixing can lose that moment. A first run of the crystal's hole at Ti3, continued from the ground state, left its atom with under 1 μB, so a second was made in the same way as the reference's. That one is 0.22 eV lower, and is the one taken. The times include both. Other atoms' moments differ from the ground state's by up to 0.7 μB in the new state, and the ground state wasn't tried from those, so part of the fall may not be the hole's own doing. A moment can lower a hole's energy by tenths of an eV, so this shift shouldn't be set beside one that was calculated without spin. No other start or filling of the orbitals was tried. With the hole, the reference's other atoms take moments of up to 0.4 μB, so its energy may depend somewhat on the supercell's size.", "The remaining notes are on the crystal's structure and ground state.", "Another structure of this formula, one built by analogy in space group P4_2/n, lies 10 meV per atom below the crystal.", "The magnetic order is undecided, since the lowest states are too close to rank with confidence. DFT often gives a metal weak moments that the real one lacks, so this one's may not be real."]}, "run_times": {"this_property": ["VASP, r²SCAN ground state with its core levels, 2 runs: 37 s (2 atoms, 6,776 k-points) and 27 min (16 atoms, 320 k-points, spin-polarised) on 16 vCPUs (AMD EPYC).", "VASP, r²SCAN ΔSCF core-level binding energy from a ground state and a core-hole run, 5 runs (spin-polarised): from 47 min (36 atoms, 4×4×4 k-mesh) to 4.3 h (48 atoms, 3×3×3 k-mesh) on 16 vCPUs, summing to 11 h.", "Together these used 183 vCPU-hours.", "Its runs, timed or not, include those on its reference."]}}